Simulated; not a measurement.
{"formula": "Ti6GeSb2", "space_group": "P-62m", "property": "Mössbauer parameters", "of": {"nucleus": "121Sb"}, "method": {"name": "r²SCAN", "program": "dft", "known_error": "In our tests its isomer shifts missed 16 measured ones by 0.5 mm/s on average, and its quadrupole couplings missed 83 measured ones of various elements, three of them Sb's, by 10% in the median."}, "notes": ["The parameters are for atoms at rest. Velocities are for the γ ray of 37.13 keV. The coupling is eQVzz, for the ground level's tabulated quadrupole moment Q of −543 mb (Stone, IAEA, INDC(NDS)-0833, 2021).", "The isomer shift is against InSb, from the density at the nucleus by a straight line that is fitted to the measured shifts of 16 sites. In our tests that line put InSb itself at +0.47 mm/s, and not at zero. How well it ranks similar crystals hasn't been tested.", "Spin–orbit coupling is left out, which can move the gradients at and beside Sb. In our tests it moved some heavy elements' by next to nothing, and Bi's in Bi₂Se₃ by over half."], "structure": {"cell": {"a": 7.076, "c": 3.731}, "sites": [["Ti", "3f", 0.3925, 0, 0], ["Ti", "3g", 0.7592, 0, 0.5], ["Ge", "1a", 0, 0, 0], ["Sb", "2d", "1/3", "2/3", 0.5]], "relaxed_in": "r²SCAN", "starting_structure": "a calculated one from the Open Quantum Materials Database"}, "values": {"sites": {"Sb": {"isomer_shift_mm_per_s": 2.28, "quadrupole_coupling_mm_per_s": -2.06, "Vzz_1e21_V_per_m2": 4.7, "asymmetry": 0, "Vzz_axis": "along c"}}}, "ground_state": {"method": "r²SCAN", "program": "dft", "energy_above_hull_meV_per_atom": 0, "magnetic_order": "none"}, "notes_on_the_results": {"notes": ["By Löwdin's projections, Sb's valence shell holds 1.52 s and 3.93 p electrons, of which the p orbital along the axis of Vzz holds 1.29 electrons, and the two across it 1.32 each on average. These counts move charge from anions to cations, so they compare only between sites with like neighbours, and to about 0.03 electron. In our tests an imbalance of under 0.2 electron followed the gradient poorly. In a few test crystals an s electron was worth about −19 mm/s of shift, and a p electron +1."]}, "run_times": {"this_property": ["r²SCAN single point with electric field gradients (9 atoms, 3,168 k-points): 18 s on 16 vCPUs (AMD EPYC).", "r²SCAN single point with electric field gradients (9 atoms, 1,377 k-points): 35 s on 4 vCPUs (AMD EPYC).", "r²SCAN single point (9 atoms, 637 k-points): 26 s on 4 vCPUs (AMD EPYC).", "Together these used 8.9 vCPU-minutes."]}}